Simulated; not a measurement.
{"formula": "Mg2AgSn", "space_group": "P4/mmm", "property": "Bader charges", "method": {"name": "r²SCAN, with Bader's analysis of the density", "program": "our DFT code", "known_error": "In our tests on over 100 crystals, our DFT code's and VASP's mean charges of an element differed by 0.01 e in the median, and by about 0.3 e at most, in perchlorates, where our DFT code's match a calculation with all the electrons."}, "notes": ["A Bader charge is not an oxidation state: in a salt it's usually smaller, and in an alloy it also counts how the atoms share the space.", "Our own script averages the atoms' charges, and gives any maximum of the density on a bond between two like atoms of a non-metal or metalloid to those atoms.", "Electrons between the atoms, as in an electride, count as an atom's unless the density has a maximum there.", "The values leave out spin–orbit coupling."], "structure": {"cell": {"a": 4.404, "c": 4.21}, "sites": [["Mg", "2e", 0, 0.5, 0.5], ["Ag", "1a", 0, 0, 0], ["Sn", "1c", 0.5, 0.5, 0]], "relaxed_in": "r²SCAN", "starting_structure": "a calculated one from the Alexandria database"}, "values": {"mean_charges_e": {"Mg": 1.52, "Ag": -1.34, "Sn": -1.71}, "mean_basin_volumes_Å3": {"Mg": 7.0, "Ag": 30.3, "Sn": 37.4}}, "ground_state": {"method": "r²SCAN", "program": "our DFT code", "energy_above_hull_meV_per_atom": 71, "magnetic_order": "none"}, "run_times": {"this_property": ["Our DFT code, r²SCAN single point with Bader charges (4 atoms, 2,592 k-points): 29 s on 4 vCPUs (Intel Xeon)."]}}